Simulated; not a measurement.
{"material": "amorphous Ga₇₄In₁₆Zn₁₀ oxide", "family": "amorphous oxide semiconductors", "design": {"base": "Ga", "second": "In", "second_percent": 16, "third": "Zn", "third_percent": 10, "fourth": null, "fourth_percent": 0}, "nominal_atomic_percent": {"Ga": 30.2, "In": 6.53, "O": 59.18, "Zn": 4.08}, "method": "One cell of this glass, which learned potentials quenched from the melt and DFT then relaxed. One cell's values scatter about the glass's. Springs kept the hot anions from pairing. So fast a quench leaves more disorder than a real glass has, and the composition may really crystallise or unmix. VASP then calculated the cells in r²SCAN+rVV10 at one k-point, without spin. A cell counts as relaxed if no force is over 0.15 eV/Å. A learned potential proposes how the ions follow a strain or a field, and directions in which it slides are pinned. That can leave one cell's modulus a fifth too high. The moduli are Voigt's averages, an upper bound. Neighbours are counted within 1.32 times the cation's usual distance to its three nearest anions, and their means are over the cations. The mean bond length averages each kind of bond's median. The formation energy is from the elements' crystals and molecules, whose runs had their own cutoff and k-meshes, with no correction. The electrons' responses are plain r²SCAN's. The spectrum is of independent electrons on a finer mesh, with the empty bands raised by HSE06's shift. Tauc's line is fitted where α is 30,000 to 200,000 per cm, and no gap is given where it ends well below the cells' lowest transitions. The index is at 633 nm, from ε∞ in a finite field, with that spectrum's dispersion.", "check_against_measurements": {"summary": "Against measurements on dense films and bulk glasses of oxides and oxynitrides, this method's mean error, and its root-mean-square error in a change, were: density 1% low and 5% (45 cases); Young's modulus 18% low and 21% (29 cases); index 1% high and 3% (34 cases); dielectric constant κ 3% low and 37% (76 cases); Tauc gap 13% low and 23% (31 cases, and 1 with no value). Over amorphous materials of all sorts, they were 1% high and 2% for 50 bond lengths, and 1% high and 13% for 53 coordination numbers. No formation energy or thermal conductivity was compared.", "properties": {"density": {"bar": "met", "least_change_taken_as_resolved": "12%"}, "Young's modulus": {"bar": "missed, with an error in a change of 21% (23% among films), against a bar of 11% and 64% for predicting no change", "least_change_taken_as_resolved": "26%"}, "refractive index": {"bar": "missed, with an error in a change of 4.1% among films, against a bar of 3.5% and 19% for predicting no change", "least_change_taken_as_resolved": "7%"}, "dielectric constant κ": {"bar": "missed, with an error in a change of 37% (45% among films), against a bar of 15% and 90% for predicting no change", "least_change_taken_as_resolved": "57%"}, "mean bond length": {"bar": "missed, with an error in a change of 2.7% among films, against a bar of 2% and 22% for predicting no change", "least_change_taken_as_resolved": "4%"}, "mean coordination number": {"bar": "missed, with an error in a change of 13% (15% among films), against a bar of 10% and 69% for predicting no change", "least_change_taken_as_resolved": "17%"}}}, "atoms_in_the_cell": {"Ga": 30, "In": 6, "O": 58, "Zn": 4}, "density_g_per_cm3": 5.61, "youngs_modulus_gpa": 109.624, "mean_coordination": 4.75, "mean_bond_length_angstrom": 1.952, "formation_energy_ev_per_atom": -1.943, "static_dielectric_constant": 12.865, "refractive_index": 1.947, "bulk_modulus_gpa": 114.072, "shear_modulus_gpa": 40.91, "electronic_dielectric_constant": 3.654, "hse06_gap_between_levels_at_gamma_ev": 2.735, "failures": [], "structure_from_the_learned_potential": {"cubic_cell_side_angstrom": 10.578, "positions_angstrom": {"Ga": [[3.448, 9.412, 1.499], [0.705, 0.998, 8.162], [9.654, 6.465, 1.177], [5.035, 6.078, 8.826], [1.519, 9.683, 4.315], [2.397, 9.297, 9.195], [7.26, 4.745, 10.557], [6.811, 1.521, 10.345], [5.317, 6.867, 0.978], [10.007, 3.871, 3.043], [7.308, 6.134, 3.368], [6.063, 0.68, 2.56], [7.153, 4.592, 7.365], [1.418, 5.932, 3.796], [6.199, 0.468, 5.438], [4.743, 8.368, 3.87], [0.041, 8.611, 7.001], [3.402, 10.278, 6.554], [0.378, 6.509, 8.711], [1.669, 2.248, 5.287], [9.392, 0.813, 3.053], [5.597, 3.62, 2.332], [0.632, 2.199, 0.665], [8.304, 0.207, 7.487], [2.672, 4.379, 7.54], [3.438, 1.524, 9.777], [7.645, 9.077, 1.415], [4.836, 2.469, 7.535], [9.096, 2.852, 9.31], [7.429, 2.95, 4.77]], "In": [[4.437, 4.798, 4.927], [6.927, 7.777, 5.966], [10.121, 4.196, 6.462], [2.281, 6.415, 0.924], [0.458, 9.542, 1.023], [5.547, 9.596, 9.12]], "O": [[5.334, 1.422, 9.127], [8.15, 1.288, 8.943], [1.076, 2.446, 3.584], [0.249, 2.342, 9.412], [1.005, 5.128, 7.672], [3.816, 10.246, 10.39], [8.179, 4.28, 5.795], [6.685, 6.431, 7.471], [2.054, 0.438, 5.495], [10.084, 10.342, 7.26], [6.744, 7.579, 2.052], [0.462, 7.102, 2.639], [3.891, 8.996, 7.9], [7.732, 1.221, 6.074], [4.129, 3.444, 3.339], [2.567, 0.659, 8.169], [3.982, 6.1, 10.381], [3.506, 3.157, 8.656], [3.835, 5.849, 7.443], [8.842, 4.274, 8.233], [6.067, 9.324, 4.946], [6.137, 1.712, 4.091], [2.992, 3.404, 5.982], [2.485, 2.087, 0.686], [0.022, 3.748, 1.335], [9.532, 7.356, 7.845], [6.777, 10.208, 0.181], [7.215, 9.275, 7.701], [4.004, 7.643, 2.144], [0.114, 4.829, 4.527], [9.306, 8.387, 1.07], [1.527, 7.942, 8.013], [5.796, 2.038, 1.341], [5.942, 7.574, 9.796], [5.58, 6.72, 4.487], [10.156, 0.848, 1.359], [0.803, 10.216, 9.618], [7.929, 3.038, 0.161], [8.782, 5.374, 2.426], [1.966, 9.835, 2.521], [0.464, 6.241, 10.476], [2.773, 6.118, 4.987], [8.355, 6.166, 10.37], [3.357, 8.882, 5.121], [5.999, 5.096, 1.288], [2.277, 5.084, 2.403], [8.867, 2.487, 3.624], [0.735, 8.217, 5.361], [4.798, 9.973, 2.689], [6.159, 4.549, 9.052], [10.231, 10.006, 3.873], [0.452, 2.329, 6.713], [6.576, 4.367, 3.756], [2.187, 8.405, 0.305], [8.303, 7.208, 4.56], [5.757, 3.631, 6.451], [4.802, 0.887, 6.536], [7.753, 10.484, 2.637]], "Zn": [[9.852, 8.058, 3.921], [2.838, 7.366, 6.461], [7.843, 7.329, 8.901], [2.48, 3.152, 2.429]]}}, "structure_relaxed_by_dft": {"cubic_cell_side_angstrom": 10.552, "positions_angstrom": {"Ga": [[3.431, 9.38, 1.488], [0.708, 0.995, 8.134], [9.63, 6.457, 1.166], [5.029, 6.062, 8.805], [1.516, 9.64, 4.295], [2.39, 9.277, 9.162], [7.251, 4.742, 0.007], [6.815, 1.533, 10.309], [5.29, 6.855, 0.974], [9.967, 3.882, 3.021], [7.271, 6.117, 3.367], [6.039, 0.687, 2.531], [7.145, 4.586, 7.375], [1.425, 5.93, 3.796], [6.19, 0.46, 5.395], [4.745, 8.336, 3.851], [0.034, 8.582, 6.939], [3.4, 10.232, 6.527], [0.36, 6.505, 8.674], [1.656, 2.228, 5.272], [9.376, 0.83, 3.062], [5.569, 3.604, 2.341], [0.642, 2.187, 0.671], [8.294, 0.223, 7.461], [2.655, 4.355, 7.545], [3.454, 1.525, 9.77], [7.616, 9.064, 1.428], [4.792, 2.452, 7.492], [9.118, 2.877, 9.32], [7.401, 2.945, 4.795]], "In": [[4.438, 4.776, 4.944], [6.922, 7.746, 5.964], [10.091, 4.206, 6.441], [2.264, 6.391, 0.927], [0.446, 9.523, 1.012], [5.531, 9.593, 9.09]], "O": [[5.343, 1.404, 9.082], [8.158, 1.321, 8.91], [1.044, 2.407, 3.565], [0.3, 2.357, 9.386], [1.002, 5.125, 7.641], [3.812, 10.219, 10.362], [8.157, 4.313, 5.79], [6.648, 6.421, 7.478], [2.024, 0.416, 5.498], [10.068, 10.321, 7.2], [6.705, 7.576, 2.08], [0.477, 7.091, 2.603], [3.897, 8.942, 7.872], [7.715, 1.245, 6.043], [4.107, 3.42, 3.366], [2.578, 0.645, 8.149], [3.957, 6.062, 10.351], [3.5, 3.148, 8.673], [3.836, 5.812, 7.415], [8.844, 4.297, 8.235], [6.077, 9.284, 4.926], [6.102, 1.72, 4.065], [3.01, 3.346, 6.003], [2.495, 2.044, 0.72], [0.021, 3.757, 1.308], [9.485, 7.335, 7.792], [6.782, 10.194, 0.167], [7.214, 9.249, 7.695], [3.974, 7.607, 2.15], [0.119, 4.817, 4.512], [9.275, 8.373, 1.067], [1.516, 7.931, 7.973], [5.753, 2.043, 1.306], [5.907, 7.581, 9.789], [5.57, 6.693, 4.497], [10.112, 0.849, 1.349], [0.778, 10.188, 9.582], [7.938, 3.038, 0.199], [8.752, 5.368, 2.415], [1.951, 9.83, 2.504], [0.459, 6.222, 10.438], [2.781, 6.083, 4.988], [8.322, 6.183, 10.341], [3.353, 8.854, 5.091], [5.979, 5.098, 1.311], [2.271, 5.055, 2.403], [8.827, 2.505, 3.616], [0.744, 8.15, 5.309], [4.784, 9.945, 2.675], [6.145, 4.518, 9.052], [10.197, 9.977, 3.876], [0.437, 2.336, 6.698], [6.554, 4.354, 3.758], [2.176, 8.377, 0.292], [8.295, 7.178, 4.56], [5.763, 3.611, 6.435], [4.802, 0.861, 6.512], [7.733, 10.473, 2.648]], "Zn": [[9.814, 8.038, 3.877], [2.856, 7.34, 6.452], [7.816, 7.368, 8.888], [2.475, 3.126, 2.436]]}}, "run_times": ["melt and quench on the learned potential PET-MAD-S 1.6 (with VASP's single points, to correct its pressure), 6 runs (98 to 103 atoms): 3,128 to 4,544 s each on 16 vCPUs (AMD EPYC).", "r²SCAN+rVV10 relaxation in VASP, 6 runs (98 to 103 atoms): 1,105 to 4,622 s each on 16 vCPUs (AMD EPYC).", "r²SCAN response to a field in VASP, 4 runs (98 to 103 atoms): 1,813 to 3,137 s each on 16 vCPUs (AMD EPYC, Intel Xeon).", "r²SCAN+rVV10 force constants in VASP, 4 runs (98 to 103 atoms): 1,413 to 2,549 s each on 16 vCPUs (AMD EPYC, Intel Xeon).", "r²SCAN+rVV10 elastic constants in VASP, 6 runs (98 to 103 atoms): 2,590 to 4,509 s each on 16 vCPUs (AMD EPYC).", "HSE06 levels in VASP, 4 runs (98 to 103 atoms): 380 to 962 s each on 16 vCPUs (AMD EPYC).", "r²SCAN optical spectrum in VASP, 4 runs (98 to 103 atoms): 1,164 to 2,980 s each on 16 vCPUs (AMD EPYC, Intel Xeon)."]}